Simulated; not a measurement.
{"material": "amorphous Mg₀.₈Al₀.₂O₁.₁ on Ge", "family": "amorphous insulators on silicon, germanium and other cubic channels", "design": {"channel": "Ge", "host": "Mg", "guest": "Al", "share": 0.2, "nitrogen": 0}, "what": "one periodic stack of amorphous Mg₀.₈Al₀.₂O₁.₁ and Ge(001), with two interfaces", "formula": "Al16Mg64Ge88O104", "method": "A stack is periodic, with two abrupt interfaces on Ge(001), and has no native oxide, interlayer, hydrogen or fixed charge. The insulator has just enough extra anions to take the electrons of the faces' cut bonds. The insulator was melted and quenched between the faces by the learned potential PET-MAD, with every mass set to 25 u, under restraints that keep the channel whole, its back bonds free of anions, the anions apart and the film unpolarised. Then r²SCAN relaxed it for up to about eight steps at one k-point, with the channel's inner planes held, and lined up the two sides by the potentials at their atoms. The insulator's edges are medians over 6 cells of the glass alone, which PET-MAD quenched and r²SCAN relaxed. They are from PBE0 with 1/ε∞ of exact exchange, in one snapshot of PET-MAD's zero-point and 300 K vibrations. The channel's edges are HSE06's at r²SCAN's lattice, with the valence edge raised as spin–orbit coupling raises r²SCAN's. The code is our DFT code, but for the channel's lattice and spin–orbit shift and the glass's ε∞, which are VASP's.", "check_against_measurements": {"summary": "This method failed its check, against internal photoemission from one group on 12 channels and photoemission from seven groups on silicon. Between channels, a change in the insulator's conduction edge over the channel's valence edge was 0.68 eV off (root mean square), where 0.5 was allowed and predicting no change gives 0.70. A change of insulator was 0.69 eV off for electrons, against 0.64, and 0.87 for holes, against 0.92. Without silica, both were about twice as far off as predicting no change. Against internal photoemission, the conduction edges of insulators other than silica lay 0.5 eV too low on silicon, on average, and 0.5 eV too high on germanium. Barriers for holes were 0.7 eV too high on average, and Al₂O₃'s and HfO₂'s on silicon 0.9 to 2.3 eV too high. Nine of the alloy channels weren't compared, SiGe among them. The channel's gap, which the barrier for electrons subtracts, is unchecked, as are the density, the permittivity and the bonds.", "properties": {}}, "caveats": ["The potential feels no long-range field, and it sets where the ions near the interface end up, and so the interface's dipole. Melting eight pairs again in r²SCAN moved their mean barriers by up to 0.7 eV, and the standard errors leave that out.", "A stack has a gap if r²SCAN gives it over 0.3 eV at its one k-point. The others are averaged in, and the mean is unsound if they are the majority.", "By our own rule, a cell is partly crystallised if its cations' strongest Bragg peak is over half a perfect crystal's. Glassy ones have 0.15 to 0.4 of it, and some lie between.", "The hybrid's gaps of these glasses can miss those of real films by about 2 eV either way. Silica's is 9.9 eV against a measured 8.9 (Afanas'ev and Stesmans, 2000)."], "this_stack": {"electron_barrier_ev": 2.567, "hole_barrier_ev": 2.881, "r2scan_gap_at_one_k_point_ev": 0.863}, "mean_of_all_stacks": {"electron_barrier_ev": 2.696, "hole_barrier_ev": 2.753, "percent_with_a_gap": 80.0}, "partly_crystallised": false, "strongest_bragg_peak_of_the_cations": 0.25, "mean_atom_of_the_channel_faces": {"bonds_to_insulator_anions": 2.0, "bonds_to_insulator_cations": 0.25, "bonds_along_the_face": 0.0, "share_with_under_four_bonds": 0.0}, "largest_force_left_ev_angstrom": 0.042, "quench_ps": 14.4, "structure_from_learned_potential": {"lattice_angstrom": [[11.361, 0.0, 0.0], [0.0, 11.361, 0.0], [0.0, 0.0, 33.864]], "sites_fractional": [["Ge", 0.0212, 0.0166, 0.423], ["Ge", 0.2358, 0.2246, 0.4125], ["Ge", 0.0357, 0.5017, 0.4218], ["Ge", 0.2311, 0.7307, 0.4172], ["Ge", 0.5118, 0.0254, 0.4162], ["Ge", 0.7338, 0.2338, 0.4202], ["Ge", 0.5291, 0.5252, 0.4252], ["Ge", 0.7497, 0.7327, 0.4228], ["Ge", 0.1281, 0.3703, 0.3743], ["Ge", 0.3805, 0.1259, 0.3712], ["Ge", 0.1238, 0.8773, 0.3781], ["Ge", 0.3827, 0.6234, 0.3802], ["Ge", 0.6248, 0.3794, 0.3802], ["Ge", 0.8771, 0.1227, 0.38], ["Ge", 0.6287, 0.8715, 0.3817], ["Ge", 0.8845, 0.6165, 0.3816], ["Ge", 0.996, 0.2486, 0.3356], ["Ge", 0.2503, 0.997, 0.3346], ["Ge", 0.9987, 0.7491, 0.3372], ["Ge", 0.2559, 0.5009, 0.3362], ["Ge", 0.504, 0.2587, 0.3347], ["Ge", 0.7506, 0.9974, 0.3378], ["Ge", 0.5019, 0.7523, 0.3375], ["Ge", 0.7536, 0.5, 0.3377], ["Ge", 0.125, 0.125, 0.2935], ["Ge", 0.375, 0.375, 0.2935], ["Ge", 0.125, 0.625, 0.2935], ["Ge", 0.375, 0.875, 0.2935], ["Ge", 0.625, 0.125, 0.2935], ["Ge", 0.875, 0.375, 0.2935], ["Ge", 0.625, 0.625, 0.2935], ["Ge", 0.875, 0.875, 0.2935], ["Ge", 0.0, 0.0, 0.2516], ["Ge", 0.25, 0.25, 0.2516], ["Ge", 0.0, 0.5, 0.2516], ["Ge", 0.25, 0.75, 0.2516], ["Ge", 0.5, 0.0, 0.2516], ["Ge", 0.75, 0.25, 0.2516], ["Ge", 0.5, 0.5, 0.2516], ["Ge", 0.75, 0.75, 0.2516], ["Ge", 0.125, 0.375, 0.2097], ["Ge", 0.375, 0.125, 0.2097], ["Ge", 0.125, 0.875, 0.2097], ["Ge", 0.375, 0.625, 0.2097], ["Ge", 0.625, 0.375, 0.2097], ["Ge", 0.875, 0.125, 0.2097], ["Ge", 0.625, 0.875, 0.2097], ["Ge", 0.875, 0.625, 0.2097], ["Ge", 0.0, 0.25, 0.1677], ["Ge", 0.25, 0.0, 0.1677], ["Ge", 0.0, 0.75, 0.1677], ["Ge", 0.25, 0.5, 0.1677], ["Ge", 0.5, 0.25, 0.1677], ["Ge", 0.75, 0.0, 0.1677], ["Ge", 0.5, 0.75, 0.1677], ["Ge", 0.75, 0.5, 0.1677], ["Ge", 0.125, 0.125, 0.1258], ["Ge", 0.375, 0.375, 0.1258], ["Ge", 0.125, 0.625, 0.1258], ["Ge", 0.375, 0.875, 0.1258], ["Ge", 0.625, 0.125, 0.1258], ["Ge", 0.875, 0.375, 0.1258], ["Ge", 0.625, 0.625, 0.1258], ["Ge", 0.875, 0.875, 0.1258], ["Ge", 0.9994, 0.0044, 0.0863], ["Ge", 0.2474, 0.2566, 0.0828], ["Ge", 0.0054, 0.4958, 0.0811], ["Ge", 0.2543, 0.7505, 0.0834], ["Ge", 0.4993, 0.0037, 0.0831], ["Ge", 0.7494, 0.2552, 0.083], ["Ge", 0.5017, 0.5033, 0.0843], ["Ge", 0.7501, 0.748, 0.0843], ["Ge", 0.1393, 0.3851, 0.0349], ["Ge", 0.3721, 0.1308, 0.0427], ["Ge", 0.132, 0.8876, 0.0471], ["Ge", 0.3915, 0.6377, 0.0411], ["Ge", 0.6266, 0.3835, 0.0417], ["Ge", 0.8865, 0.137, 0.0441], ["Ge", 0.6369, 0.8865, 0.0436], ["Ge", 0.8692, 0.6163, 0.0421], ["Ge", 0.0238, 0.2322, 0.9982], ["Ge", 0.2359, 0.0208, 0.0013], ["Ge", 0.9873, 0.7708, 0.014], ["Ge", 0.3045, 0.4985, 0.9952], ["Ge", 0.4875, 0.2681, 0.0028], ["Ge", 0.7866, 0.993, 0.0041], ["Ge", 0.533, 0.7563, 0.9992], ["Ge", 0.7291, 0.5176, 0.9941], ["Mg", 0.3755, 0.5909, 0.8993], ["O", 0.0729, 0.0556, 0.8358], ["Al", 0.2745, 0.2762, 0.5771], ["Mg", 0.8537, 0.5, 0.569], ["O", 0.1912, 0.5986, 0.7738], ["O", 0.2821, 0.0243, 0.5133], ["Mg", 0.833, 0.7325, 0.8685], ["O", 0.6779, 0.278, 0.8921], ["O", 0.2762, 0.7841, 0.4644], ["Al", 0.053, 0.1733, 0.7482], ["O", 0.704, 0.268, 0.7608], ["Mg", 0.8744, 0.9221, 0.6335], ["O", 0.4823, 0.3455, 0.808], ["O", 0.01, 0.0913, 0.5417], ["O", 0.4815, 0.9467, 0.5846], ["O", 0.9357, 0.0772, 0.6192], ["Mg", 0.5283, 0.7515, 0.8489], ["O", 0.5059, 0.4888, 0.4741], ["O", 0.4308, 0.2843, 0.5927], ["O", 0.3902, 0.3871, 0.7358], ["O", 0.7182, 0.7694, 0.7522], ["Mg", 0.9985, 0.891, 0.7153], ["O", 0.1142, 0.451, 0.6902], ["Al", 0.6789, 0.1209, 0.7712], ["O", 0.86, 0.5633, 0.8771], ["Mg", 0.2457, 0.3352, 0.7076], ["O", 0.2691, 0.5418, 0.514], ["Mg", 0.6408, 0.0236, 0.5745], ["O", 0.051, 0.7191, 0.9708], ["O", 0.2928, 0.7892, 0.657], ["Mg", 0.6739, 0.27, 0.6363], ["O", 0.7443, 0.0327, 0.8785], ["Mg", 0.5547, 0.8522, 0.627], ["O", 0.9101, 0.4903, 0.7625], ["Mg", 0.3227, 0.7186, 0.7789], ["Mg", 0.2096, 0.4612, 0.6393], ["O", 0.5011, 0.0347, 0.8879], ["O", 0.9971, 0.79, 0.64], ["Mg", 0.9533, 0.3874, 0.6764], ["O", 0.0443, 0.5588, 0.8326], ["O", 0.7541, 0.6092, 0.6118], ["Al", 0.3435, 0.6661, 0.6292], ["Mg", 0.9169, 0.6358, 0.6375], ["Mg", 0.412, 0.4403, 0.5188], ["O", 0.2505, 0.127, 0.5927], ["O", 0.8224, 0.5472, 0.5118], ["Mg", 0.0918, 0.3108, 0.9162], ["Al", 0.0002, 0.4988, 0.8784], ["O", 0.9936, 0.7264, 0.7413], ["O", 0.4109, 0.3906, 0.9788], ["O", 0.1549, 0.8998, 0.5947], ["Mg", 0.9417, 0.0367, 0.8006], ["O", 0.481, 0.6541, 0.8055], ["O", 0.6006, 0.1245, 0.8162], ["Mg", 0.0866, 0.0614, 0.5917], ["Mg", 0.3414, 0.1089, 0.8676], ["O", 0.8404, 0.8256, 0.9166], ["O", 0.6264, 0.1211, 0.4373], ["O", 0.0906, 0.4821, 0.9186], ["O", 0.7836, 0.0034, 0.7774], ["O", 0.1818, 0.1912, 0.8883], ["Mg", 0.8996, 0.9711, 0.523], ["Mg", 0.4437, 0.3765, 0.6437], ["O", 0.5166, 0.495, 0.8897], ["O", 0.675, 0.2004, 0.5824], ["O", 0.7166, 0.8923, 0.6096], ["O", 0.2975, 0.5437, 0.8506], ["O", 0.8788, 0.8064, 0.8191], ["O", 0.6079, 0.5295, 0.7229], ["O", 0.323, 0.93, 0.7537], ["Mg", 0.2315, 0.0371, 0.7148], ["Mg", 0.671, 0.1466, 0.4957], ["O", 0.3004, 0.2942, 0.4526], ["Al", 0.841, 0.9809, 0.9139], ["Mg", 0.0137, 0.8337, 0.9301], ["O", 0.7568, 0.0403, 0.9546], ["O", 0.5497, 0.2229, 0.9583], ["Mg", 0.0544, 0.72, 0.7982], ["Mg", 0.6489, 0.5626, 0.5057], ["O", 0.8409, 0.287, 0.6457], ["Mg", 0.2012, 0.9844, 0.7972], ["O", 0.6501, 0.6532, 0.9806], ["Mg", 0.1987, 0.3963, 0.4881], ["O", 0.0318, 0.423, 0.4674], ["O", 0.4199, 0.704, 0.73], ["O", 0.8042, 0.7842, 0.4681], ["O", 0.5603, 0.9027, 0.6823], ["O", 0.9854, 0.5874, 0.5885], ["O", 0.5331, 0.8272, 0.9527], ["Mg", 0.3055, 0.9625, 0.5694], ["Mg", 0.0751, 0.2465, 0.8344], ["O", 0.1328, 0.1257, 0.439], ["O", 0.5647, 0.4458, 0.5501], ["Mg", 0.6315, 0.3001, 0.834], ["Mg", 0.7592, 0.7536, 0.5778], ["Mg", 0.833, 0.33, 0.9145], ["O", 0.9605, 0.2413, 0.7129], ["O", 0.1356, 0.1305, 0.9814], ["Mg", 0.1445, 0.6299, 0.9356], ["Al", 0.1167, 0.0489, 0.885], ["O", 0.2962, 0.2993, 0.6558], ["Mg", 0.897, 0.1368, 0.6711], ["Mg", 0.7068, 0.9089, 0.7139], ["Mg", 0.3735, 0.1725, 0.4942], ["Al", 0.5193, 0.0551, 0.6894], ["O", 0.8983, 0.8868, 0.9919], ["Mg", 0.1195, 0.0658, 0.4994], ["Mg", 0.5692, 0.3739, 0.9269], ["O", 0.1247, 0.9502, 0.6818], ["Mg", 0.6821, 0.7589, 0.9322], ["O", 0.1349, 0.6182, 0.4361], ["Mg", 0.562, 0.3826, 0.7556], ["O", 0.3692, 0.0381, 0.6817], ["Mg", 0.8731, 0.211, 0.5854], ["O", 0.3827, 0.7673, 0.8829], ["Al", 0.2358, 0.6953, 0.5093], ["O", 0.4023, 0.0205, 0.4526], ["Mg", 0.5706, 0.6704, 0.7561], ["Mg", 0.844, 0.6334, 0.7355], ["O", 0.9603, 0.2749, 0.9531], ["Mg", 0.0484, 0.7579, 0.5768], ["O", 0.6031, 0.4281, 0.6365], ["Mg", 0.7012, 0.5205, 0.6702], ["Mg", 0.6748, 0.8475, 0.5023], ["O", 0.9951, 0.9696, 0.471], ["O", 0.1234, 0.751, 0.8955], ["O", 0.2027, 0.1972, 0.7393], ["O", 0.3316, 0.1105, 0.8107], ["Mg", 0.4455, 0.0277, 0.7787], ["Mg", 0.634, 0.1273, 0.9205], ["O", 0.7026, 0.4566, 0.8248], ["Al", 0.5579, 0.2872, 0.561], ["Mg", 0.423, 0.5422, 0.7109], ["Al", 0.1506, 0.8492, 0.6441], ["O", 0.0894, 0.6886, 0.5237], ["Mg", 0.3679, 0.1527, 0.6366], ["O", 0.5112, 0.8671, 0.4977], ["Mg", 0.9193, 0.6945, 0.5071], ["Mg", 0.3852, 0.8506, 0.702], ["Mg", 0.4059, 0.9066, 0.9211], ["O", 0.1741, 0.3859, 0.5891], ["O", 0.3697, 0.5333, 0.6566], ["O", 0.9955, 0.0008, 0.9131], ["Al", 0.1884, 0.5067, 0.8167], ["O", 0.6376, 0.7072, 0.54], ["O", 0.2491, 0.9629, 0.8831], ["O", 0.8665, 0.5475, 0.6844], ["O", 0.777, 0.2705, 0.4685], ["O", 0.728, 0.005, 0.5226], ["O", 0.202, 0.8119, 0.8163], ["O", 0.6151, 0.8843, 0.8222], ["O", 0.8511, 0.9679, 0.691], ["O", 0.9671, 0.3438, 0.8723], ["O", 0.5513, 0.1756, 0.6608], ["Mg", 0.8814, 0.3848, 0.4978], ["O", 0.2994, 0.5832, 0.9517], ["Al", 0.2369, 0.8105, 0.8672], ["O", 0.1871, 0.3547, 0.8094], ["O", 0.2944, 0.3017, 0.526], ["Mg", 0.683, 0.5343, 0.8762], ["Al", 0.3656, 0.9048, 0.4899], ["Mg", 0.4857, 0.7894, 0.5515], ["O", 0.4835, 0.6986, 0.6071], ["Al", 0.7511, 0.8565, 0.795], ["O", 0.3043, 0.9455, 0.9647], ["O", 0.0576, 0.0148, 0.7561], ["Mg", 0.8652, 0.4988, 0.8177], ["O", 0.5752, 0.0549, 0.7391], ["Mg", 0.5921, 0.5596, 0.5947], ["Mg", 0.3289, 0.282, 0.7861], ["O", 0.5282, 0.2125, 0.5168], ["O", 0.3207, 0.8015, 0.5351], ["Mg", 0.4571, 0.4974, 0.8318], ["Mg", 0.8659, 0.3224, 0.7567], ["Al", 0.6152, 0.0138, 0.8515], ["O", 0.8861, 0.3435, 0.5521], ["O", 0.6462, 0.625, 0.4413], ["O", 0.9641, 0.2142, 0.7896], ["Mg", 0.136, 0.5369, 0.5642], ["O", 0.7298, 0.4483, 0.9471], ["O", 0.2161, 0.6261, 0.605], ["Mg", 0.0693, 0.5598, 0.7335], ["O", 0.8965, 0.8149, 0.5498], ["O", 0.6637, 0.705, 0.8791]]}, "structure_after_r2scan": {"lattice_angstrom": [[11.361, 0.0, 0.0], [0.0, 11.361, 0.0], [0.0, 0.0, 33.864]], "sites_fractional": [["Ge", 0.0157, 0.0106, 0.4192], ["Ge", 0.2322, 0.218, 0.4107], ["Ge", 0.0279, 0.4938, 0.42], ["Ge", 0.2236, 0.7233, 0.4153], ["Ge", 0.5059, 0.0163, 0.4152], ["Ge", 0.7266, 0.2247, 0.4186], ["Ge", 0.5224, 0.5173, 0.4231], ["Ge", 0.7425, 0.725, 0.4216], ["Ge", 0.1251, 0.3649, 0.3733], ["Ge", 0.3779, 0.1199, 0.3706], ["Ge", 0.1209, 0.8719, 0.3765], ["Ge", 0.3781, 0.6198, 0.3795], ["Ge", 0.6206, 0.3732, 0.3794], ["Ge", 0.8724, 0.1197, 0.3785], ["Ge", 0.6258, 0.8662, 0.381], ["Ge", 0.8792, 0.6124, 0.3809], ["Ge", 0.9928, 0.2453, 0.3344], ["Ge", 0.2472, 0.9934, 0.3336], ["Ge", 0.9954, 0.7447, 0.3361], ["Ge", 0.2525, 0.4978, 0.3354], ["Ge", 0.5004, 0.2541, 0.3339], ["Ge", 0.7468, 0.9942, 0.3366], ["Ge", 0.4989, 0.7487, 0.3365], ["Ge", 0.7496, 0.496, 0.3368], ["Ge", 0.125, 0.125, 0.2935], ["Ge", 0.375, 0.375, 0.2935], ["Ge", 0.125, 0.625, 0.2935], ["Ge", 0.375, 0.875, 0.2935], ["Ge", 0.625, 0.125, 0.2935], ["Ge", 0.875, 0.375, 0.2935], ["Ge", 0.625, 0.625, 0.2935], ["Ge", 0.875, 0.875, 0.2935], ["Ge", 0.0, 0.0, 0.2516], ["Ge", 0.25, 0.25, 0.2516], ["Ge", 0.0, 0.5, 0.2516], ["Ge", 0.25, 0.75, 0.2516], ["Ge", 0.5, 0.0, 0.2516], ["Ge", 0.75, 0.25, 0.2516], ["Ge", 0.5, 0.5, 0.2516], ["Ge", 0.75, 0.75, 0.2516], ["Ge", 0.125, 0.375, 0.2097], ["Ge", 0.375, 0.125, 0.2097], ["Ge", 0.125, 0.875, 0.2097], ["Ge", 0.375, 0.625, 0.2097], ["Ge", 0.625, 0.375, 0.2097], ["Ge", 0.875, 0.125, 0.2097], ["Ge", 0.625, 0.875, 0.2097], ["Ge", 0.875, 0.625, 0.2097], ["Ge", 0.0, 0.25, 0.1677], ["Ge", 0.25, 0.0, 0.1677], ["Ge", 0.0, 0.75, 0.1677], ["Ge", 0.25, 0.5, 0.1677], ["Ge", 0.5, 0.25, 0.1677], ["Ge", 0.75, 0.0, 0.1677], ["Ge", 0.5, 0.75, 0.1677], ["Ge", 0.75, 0.5, 0.1677], ["Ge", 0.125, 0.125, 0.1258], ["Ge", 0.375, 0.375, 0.1258], ["Ge", 0.125, 0.625, 0.1258], ["Ge", 0.375, 0.875, 0.1258], ["Ge", 0.625, 0.125, 0.1258], ["Ge", 0.875, 0.375, 0.1258], ["Ge", 0.625, 0.625, 0.1258], ["Ge", 0.875, 0.875, 0.1258], ["Ge", 0.9976, 0.0051, 0.0863], ["Ge", 0.2448, 0.257, 0.0828], ["Ge", 0.0021, 0.497, 0.0812], ["Ge", 0.2517, 0.7522, 0.0839], ["Ge", 0.4975, 0.0039, 0.0832], ["Ge", 0.7483, 0.2551, 0.0836], ["Ge", 0.4991, 0.5048, 0.0843], ["Ge", 0.7469, 0.7483, 0.0842], ["Ge", 0.1304, 0.3811, 0.0341], ["Ge", 0.3654, 0.1268, 0.0425], ["Ge", 0.1269, 0.8858, 0.0466], ["Ge", 0.3829, 0.635, 0.0406], ["Ge", 0.6206, 0.3796, 0.0422], ["Ge", 0.8789, 0.1328, 0.0435], ["Ge", 0.6291, 0.8818, 0.0425], ["Ge", 0.8627, 0.6147, 0.0416], ["Ge", 0.0135, 0.2281, 0.997], ["Ge", 0.2266, 0.0198, 0.0006], ["Ge", 0.9807, 0.7692, 0.0145], ["Ge", 0.2956, 0.4938, 0.9954], ["Ge", 0.48, 0.2656, 0.0035], ["Ge", 0.78, 0.9865, 0.0038], ["Ge", 0.5237, 0.7506, 0.9984], ["Ge", 0.7187, 0.5138, 0.9946], ["Mg", 0.3591, 0.5787, 0.8978], ["O", 0.0466, 0.0406, 0.8342], ["Al", 0.256, 0.2602, 0.5745], ["Mg", 0.8295, 0.4823, 0.568], ["O", 0.1743, 0.5813, 0.7719], ["O", 0.2707, 0.0099, 0.5107], ["Mg", 0.8116, 0.7354, 0.8649], ["O", 0.6633, 0.2693, 0.893], ["O", 0.2623, 0.7734, 0.4631], ["Al", 0.0256, 0.1522, 0.7482], ["O", 0.6768, 0.2543, 0.7511], ["Mg", 0.8558, 0.9056, 0.6309], ["O", 0.4625, 0.3346, 0.8061], ["O", 0.9992, 0.0705, 0.5375], ["O", 0.4634, 0.9313, 0.5826], ["O", 0.915, 0.0627, 0.6165], ["Mg", 0.4997, 0.7469, 0.8456], ["O", 0.4998, 0.4757, 0.4716], ["O", 0.41, 0.2717, 0.5905], ["O", 0.365, 0.3678, 0.7328], ["O", 0.6915, 0.7556, 0.7519], ["Mg", 0.974, 0.8718, 0.7149], ["O", 0.0899, 0.4327, 0.6881], ["Al", 0.646, 0.1147, 0.768], ["O", 0.8418, 0.5666, 0.8741], ["Mg", 0.2183, 0.3133, 0.706], ["O", 0.2597, 0.5277, 0.51], ["Mg", 0.623, 0.0077, 0.5728], ["O", 0.0437, 0.7163, 0.9715], ["O", 0.2675, 0.7702, 0.6554], ["Mg", 0.647, 0.2512, 0.6378], ["O", 0.7135, 0.0146, 0.8797], ["Mg", 0.5351, 0.84, 0.6262], ["O", 0.8944, 0.4676, 0.7612], ["Mg", 0.3011, 0.7107, 0.7748], ["Mg", 0.1861, 0.4413, 0.6371], ["O", 0.4744, 0.0319, 0.8867], ["O", 0.9764, 0.7706, 0.6372], ["Mg", 0.9287, 0.3686, 0.6763], ["O", 0.0289, 0.5469, 0.8307], ["O", 0.7322, 0.5908, 0.6109], ["Al", 0.32, 0.6497, 0.6269], ["Mg", 0.8971, 0.616, 0.6362], ["Mg", 0.4008, 0.4226, 0.5152], ["O", 0.2308, 0.1111, 0.59], ["O", 0.8074, 0.5315, 0.5101], ["Mg", 0.0734, 0.3068, 0.9132], ["Al", 0.9817, 0.5026, 0.8781], ["O", 0.9699, 0.7069, 0.7419], ["O", 0.404, 0.3884, 0.9797], ["O", 0.1348, 0.885, 0.5935], ["Mg", 0.9091, 0.0068, 0.8007], ["O", 0.4584, 0.6431, 0.8034], ["O", 0.5982, 0.1269, 0.8171], ["Mg", 0.0659, 0.0469, 0.5888], ["Mg", 0.3144, 0.0975, 0.8661], ["O", 0.818, 0.8131, 0.9166], ["O", 0.6201, 0.1126, 0.4355], ["O", 0.0684, 0.4773, 0.9187], ["O", 0.7463, 0.9924, 0.7687], ["O", 0.1548, 0.1805, 0.8856], ["Mg", 0.8856, 0.9548, 0.5202], ["Mg", 0.4196, 0.356, 0.6433], ["O", 0.5044, 0.4866, 0.8872], ["O", 0.6526, 0.184, 0.5832], ["O", 0.697, 0.876, 0.6076], ["O", 0.2772, 0.5255, 0.8503], ["O", 0.8408, 0.8342, 0.8193], ["O", 0.5838, 0.5135, 0.7211], ["O", 0.2941, 0.9007, 0.7529], ["Mg", 0.205, 0.0155, 0.7147], ["Mg", 0.6619, 0.1382, 0.495], ["O", 0.2953, 0.287, 0.4509], ["Al", 0.8174, 0.9684, 0.9135], ["Mg", 0.9908, 0.8225, 0.9301], ["O", 0.7416, 0.0327, 0.955], ["O", 0.5387, 0.2198, 0.9588], ["Mg", 0.0485, 0.6965, 0.795], ["Mg", 0.6348, 0.548, 0.5055], ["O", 0.816, 0.2689, 0.6455], ["Mg", 0.1727, 0.9683, 0.7968], ["O", 0.6367, 0.6454, 0.9794], ["Mg", 0.1865, 0.3826, 0.4862], ["O", 0.0204, 0.4141, 0.4654], ["O", 0.3979, 0.687, 0.7266], ["O", 0.7933, 0.7731, 0.4676], ["O", 0.5407, 0.8938, 0.682], ["O", 0.9633, 0.5686, 0.5862], ["O", 0.5143, 0.8151, 0.951], ["Mg", 0.2864, 0.946, 0.5677], ["Mg", 0.0497, 0.2319, 0.8321], ["O", 0.1273, 0.1186, 0.4358], ["O", 0.5497, 0.4316, 0.5489], ["Mg", 0.61, 0.2931, 0.8355], ["Mg", 0.7422, 0.7364, 0.577], ["Mg", 0.8173, 0.3245, 0.9142], ["O", 0.9394, 0.2215, 0.7116], ["O", 0.1258, 0.1278, 0.9807], ["Mg", 0.1298, 0.6217, 0.9361], ["Al", 0.0909, 0.037, 0.8833], ["O", 0.2689, 0.2812, 0.6537], ["Mg", 0.8786, 0.1169, 0.6698], ["Mg", 0.6897, 0.8974, 0.7127], ["Mg", 0.3628, 0.1575, 0.493], ["Al", 0.4889, 0.0424, 0.6899], ["O", 0.8927, 0.8831, 0.9906], ["Mg", 0.1095, 0.0513, 0.4964], ["Mg", 0.5608, 0.371, 0.9268], ["O", 0.0986, 0.9309, 0.6811], ["Mg", 0.6599, 0.7445, 0.9286], ["O", 0.1273, 0.6102, 0.4327], ["Mg", 0.537, 0.3649, 0.7521], ["O", 0.3408, 0.016, 0.6804], ["Mg", 0.8421, 0.2009, 0.5875], ["O", 0.3591, 0.7564, 0.8819], ["Al", 0.2221, 0.6802, 0.508], ["O", 0.3951, 0.0087, 0.4509], ["Mg", 0.5464, 0.6543, 0.7532], ["Mg", 0.8217, 0.612, 0.736], ["O", 0.9476, 0.2667, 0.9517], ["Mg", 0.0323, 0.7398, 0.5759], ["O", 0.5793, 0.4102, 0.6361], ["Mg", 0.6783, 0.5035, 0.6693], ["Mg", 0.6607, 0.8331, 0.5016], ["O", 0.9847, 0.9592, 0.4662], ["O", 0.0985, 0.7372, 0.8946], ["O", 0.1762, 0.1759, 0.7391], ["O", 0.3114, 0.0889, 0.8092], ["Mg", 0.4187, 0.9908, 0.7794], ["Mg", 0.6161, 0.1192, 0.9207], ["O", 0.6941, 0.4372, 0.8228], ["Al", 0.54, 0.2736, 0.5606], ["Mg", 0.3968, 0.5248, 0.7083], ["Al", 0.1273, 0.8335, 0.6428], ["O", 0.075, 0.6703, 0.522], ["Mg", 0.34, 0.1336, 0.6359], ["O", 0.4976, 0.8488, 0.4952], ["Mg", 0.9042, 0.6772, 0.5067], ["Mg", 0.3611, 0.8335, 0.6993], ["Mg", 0.3862, 0.8978, 0.9194], ["O", 0.1548, 0.3698, 0.5856], ["O", 0.3451, 0.5157, 0.6537], ["O", 0.9713, 0.989, 0.9119], ["Al", 0.171, 0.489, 0.8152], ["O", 0.6222, 0.6931, 0.5386], ["O", 0.2231, 0.9504, 0.882], ["O", 0.8438, 0.53, 0.6837], ["O", 0.7695, 0.2584, 0.4669], ["O", 0.7134, 0.9926, 0.5208], ["O", 0.18, 0.7964, 0.8158], ["O", 0.5695, 0.8893, 0.8172], ["O", 0.8323, 0.949, 0.6879], ["O", 0.945, 0.3461, 0.8696], ["O", 0.5173, 0.1625, 0.6604], ["Mg", 0.8694, 0.3714, 0.497], ["O", 0.2858, 0.5726, 0.9507], ["Al", 0.2121, 0.7982, 0.8667], ["O", 0.1664, 0.3375, 0.8076], ["O", 0.2787, 0.2846, 0.5234], ["Mg", 0.666, 0.5335, 0.8689], ["Al", 0.3532, 0.8905, 0.4884], ["Mg", 0.4692, 0.7736, 0.5501], ["O", 0.4622, 0.6843, 0.6062], ["Al", 0.7116, 0.8554, 0.7921], ["O", 0.293, 0.9472, 0.963], ["O", 0.0298, 0.9941, 0.756], ["Mg", 0.8602, 0.4631, 0.8178], ["O", 0.5303, 0.0513, 0.7405], ["Mg", 0.5686, 0.5425, 0.5949], ["Mg", 0.3087, 0.2621, 0.7839], ["O", 0.5165, 0.203, 0.515], ["O", 0.3051, 0.7881, 0.5334], ["Mg", 0.4337, 0.4861, 0.8293], ["Mg", 0.8395, 0.3023, 0.7541], ["Al", 0.5878, 0.0124, 0.8505], ["O", 0.8591, 0.325, 0.551], ["O", 0.6374, 0.6177, 0.4382], ["O", 0.9352, 0.1965, 0.7888], ["Mg", 0.1143, 0.5204, 0.5621], ["O", 0.7209, 0.4423, 0.9483], ["O", 0.1945, 0.6131, 0.6011], ["Mg", 0.0477, 0.538, 0.7322], ["O", 0.8798, 0.7989, 0.5482], ["O", 0.6411, 0.704, 0.8736]]}, "definitions": "The barrier for holes is the channel's valence edge less the insulator's, and that for electrons is the insulator's conduction edge less the channel's. By our own rule, the glass's valence edge passes over one filled level for every 20 anions, which in oxides usually puts it 0.2 to 0.7 eV under the highest, and with nitrogen can put it further. Its conduction edge passes over up to as many empty levels that are spread over fewer than ten atoms.", "run_times": ["r²SCAN and HSE06 on the channel's crystal in our DFT code (8 atoms): 44 s on 16 vCPUs (Intel Xeon).", "melt, quench and vibrations of the glass with PET-MAD, 6 runs (126 atoms): 2,616 to 4,400 s each on 4 vCPUs (AMD EPYC).", "r²SCAN relaxation of the glass in our DFT code, 6 runs (126 atoms): 61 to 354 s each on 16 vCPUs (AMD EPYC, Intel Xeon).", "levels of the glass in our DFT code, once with HSE06 and twice with dielectric-dependent PBE0, 6 runs (126 atoms): 252 to 393 s each on 16 vCPUs (AMD EPYC, Intel Xeon).", "melt and quench of the insulator on the channel with PET-MAD, 10 runs (272 atoms): 838 to 3,652 s each on 16 vCPUs (AMD EPYC, Intel Xeon).", "r²SCAN relaxation of the stack in our DFT code, 10 runs (272 atoms): 237 to 518 s each on 16 vCPUs (AMD EPYC, Intel Xeon)."]}